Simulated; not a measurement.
{"formula": "Ni3Rh3S8", "space_group": "R-3m", "property": "dilute substitutional solute", "of": {"solute": "V"}, "method": {"name": "r²SCAN supercell, relaxed in a fixed cell and corrected for its strain", "program": "dft", "known_error": "In pure non-magnetic metals, plain r²SCAN missed 22 measured heats of solution by 0.13 eV on average and up to 0.5, 32 changes of volume by 0.6 Å³ and up to 3.8, with transition metals' the worst, and 18 bindings with a vacancy by 0.07 eV and up to 0.2, and all three heats at saturation were 0.3 to 0.7 eV too high; no compound was checked; no magnet was checked in this functional."}, "notes": ["One atom of V took the place of one of Ni or Rh or S in an antiferromagnetic supercell of 84 atoms that repeats every 11.7 Å, and the atoms were relaxed in the fixed cell. Each of five unlike sites was calculated.", "An element's sites are numbered in the order in which the structure lists them.", "The remaining notes are on the crystal's structure and ground state.", "Without a U, r²SCAN can turn an insulating sulfide or selenide with moments into a metal, as r²SCAN did GaV₄S₈ in our tests, though most such metals had no gap in HSE06 either."], "caution": "Some of these results are doubtful; see the notes after them.", "structure": {"cell": {"a": 6.834, "c": 16.586}, "sites": [["Ni", "3a", 0, 0, 0], ["Ni", "6c", 0, 0, 0.3758], ["Rh", "9d", 0.5, 0, 0.5], ["S", "6c", 0, 0, 0.2438], ["S", "18h", 0.1579, 0.8421, 0.0837]], "relaxed_in": "r²SCAN", "starting_structure": "a calculated one from the Alexandria database"}, "values": {"replaces": "Ni", "site": ["Ni", "3a", 0, 0, 0], "heat_of_solution_from_its_element_eV": -2.54, "chemical_potential_of_the_replaced_atom_for_that_heat_from_its_element_eV": -0.58, "heat_of_solution_at_saturation_eV": -0.07, "change_of_volume_Å3_per_solute_atom": -0.7, "solute_moment_μB": 0.3}, "ground_state": {"method": "r²SCAN", "program": "dft", "energy_above_hull_meV_per_atom": 0, "magnetic_order": "antiferromagnetic"}, "notes_on_the_results": {"notes": ["Its heat of solution on Ni1 is −2.54 eV, counted from bcc V (space group Im-3m), so dissolving it gives off heat. That is for the growth of the host that favours the solute most, with a chemical potential, counted from the element at 0 K, of −0.58 eV for Ni, in equilibrium with solid Ni₂RhS₄ from the Materials Project and solid Rh₂S₃ from the Materials Project. The heat would be −2.43 eV on Rh, −1.62 eV on Ni2, 1.62 eV on S1 and 1.70 eV on S2, in the growth that favours each. So those differences needn't be site preferences. The V prefers the site of Ni1 to that of Rh by 0.11 eV where the host is grown poorest in Ni or Rh, and the site of Ni1 to that of Rh by 0.13 eV where it is poorest in S. At saturation the heat on Ni1 is −0.07 eV, with chemical potentials, counted from the elements at 0 K, of −2.33 eV for V and −0.44 eV for Ni, in equilibrium with solid NiRh₂S₄ from the Materials Project and solid V₃S₄ from the Materials Project. With little or no cost even then, it may dissolve far beyond the dilute limit, or form a compound that isn't listed.", "With the V on Ni1, relaxing moves the nearest atoms: 6 S by between 0.10 Å inwards and 0.16 Å outwards. The V ends 0.48 Å off the site, and as nearest neighbours has 6 S at 2.25 to 2.53 Å. By the cell's stress and the host's bulk modulus, each atom of V would shrink the crystal by 0.7 Å³, or 5% of a mean atom's volume. The V has a moment of 0.29 μB. A real solute's may fluctuate or be screened, which this calculation can't show, and its size and heat depend on it. The cell has a net moment of 2.04 μB, along the solute's.", "On Rh the V would change the volume by −2.3 Å³, has a moment of 0.61 μB, and has 6 S at 2.23 to 2.50 Å. On Ni2 it would change the volume by +8.7 Å³, has a moment of 1.35 μB, and has 4 S at 2.24 Å. On S1 it would change the volume by +6.4 Å³, has a moment of 0.40 μB, and has 3 Rh at 2.27 Å and 1 Ni at 2.46 Å. On S2 it would change the volume by +2.6 Å³, has a moment of 0.38 μB, and has 2 Rh at 2.26 Å and 2 Ni at 2.37 to 2.47 Å.", "No site between the atoms was calculated. Each cell was relaxed again after the V had been pushed 0.3 Å off its place, so that no symmetry could hold it. That lowered the cell's energy by 0.22 eV for the lone V on Ni1, and the results above are for that form. A lower form may still have been missed. Zero-point motion and the entropy of vibrations are left out.", "The real host may have no moments, and any that they induce on the solute would then be false too.", "The remaining notes are on the crystal's structure and ground state.", "DFT often gives a metal weak moments that the real one lacks, so this one's may not be real."]}, "run_times": {"this_property": ["Choice of a supercell: 2 s on 16 vCPUs (AMD EPYC).", "r²SCAN single point, 21 runs (spin-polarised): from 93 s (84 atoms, 18 k-points) to 31 min (84 atoms, 5×5×5 k-mesh) on 16 vCPUs (Intel Xeon), summing to 2.7 h.", "r²SCAN relaxation in a fixed cell, 17 runs (84 atoms, 18 k-points, spin-polarised): from 2.0 min (5 steps) to 11 min (6 steps) on 16 vCPUs (Intel Xeon), summing to 1.9 h.", "Together these used 73 vCPU-hours.", "Its runs, timed or not, include those on the perfect crystal, but not any shared ones behind its elements' energies and its competing phases."]}}